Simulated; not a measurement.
{"formula": "Li2Ga", "space_group": "Cmcm", "property": "Seebeck coefficient against doping and temperature", "of": {"carriers": "holes"}, "method": {"name": "Boltzmann equation at a constant relaxation time, on r²SCAN's bands with spin–orbit coupling", "program": "The DFT code and BoltzTraP2 26.3.1", "known_error": "In our tests on six undoped semimetals at 300 K, it had the wrong sign in four, and missed the measured coefficients by 9 to 177 μV/K. In later tests with the DFT code on ScAs and WSi₂, whose bands overlap by over 1 eV, it had the right signs, and missed their small coefficients by up to 7 μV/K. Our only test on a doped crystal whose bands overlap by over 0.1 eV in r²SCAN was Cu₃SbSe₄, which is really a semiconductor, and there it missed measured coefficients by up to 340 μV/K."}, "notes": ["Each mass is that of one parabolic band with as many holes and the same conductivity or Seebeck coefficient. Those are of the holes alone, and count the undoped crystal's own among them.", "The values without an axis are for grains of all orientations side by side.", "While one sign of carrier conducts, the coefficient depends on how the relaxation time changes with energy, and not on its length. The second set of values has scattering in proportion to the density of states, which in doped crystals missed measurements by more, nearly always falling short, and sometimes had the wrong sign. Among undoped semimetals it had the measured sign in CoSi, NbP, NbAs, TaAs and ScAs, but on r²SCAN's bands not in Fe₂VAl.", "Doping only moves the Fermi level in the static crystal's bands, which is crude at 10²¹ per cm³. Phonon drag and polarons are left out, and whether the crystal can be so doped or so heated isn't calculated."], "caution": "Some of these results are doubtful; see the notes after them.", "values": {"seebeck_coefficient_microvolt_per_K": null}, "structure": {"cell": {"a": 4.505, "b": 9.421, "c": 4.315}, "sites": [["Li", "4c", 0, 0.0872, 0.25], ["Li", "4c", 0, 0.7396, 0.25], ["Ga", "4c", 0, 0.4242, 0.25]], "relaxed_in": "r²SCAN", "starting_structure": "a measured one from the Crystallography Open Database"}, "ground_state": {"method": "r²SCAN", "program": "dft", "energy_above_hull_meV_per_atom": 0, "magnetic_order": "none"}, "notes_on_the_results": {"notes": ["The interpolation misses further points by about 26 meV and puts a band edge 95 meV beyond every calculated level, which is more than our check allows. So the figures are only a guide, and aren't counted as this crystal's values.", "The undoped crystal's own electrons and holes change the coefficient by 10 μV/K or more up to 10²¹ per cm³ at 300 K, up to 10²¹ at 600 K and up to 10²¹ at 900 K, and the second set's often at heavier doping and lower temperature too. Those values hang on the overlap, and on giving electrons and holes the same relaxation time. r²SCAN can close a real gap.", "The bands have an overlap of 3.59 eV, against an overlap of 3.59 eV without spin–orbit coupling. A narrow gap or an overlap can change much with the method, and these results with it.", "Within 0.3 eV of their top, the valence bands have maxima at a point near k = (0.22, 0.99, 0) (2 valleys) and at the zone-boundary point k = (0, 0, 0.5) (one valley, 0.24 eV lower). Here k is in the reciprocal axes of the conventional cell. Valleys with a barrier of under 15 meV between them count as one.", "BoltzTraP2 interpolated the bands from 740 k-points that symmetry leaves distinct, and misses further points in and around the overlap by about 26 meV.", "If the real crystal has a gap, even HSE06 may leave it too narrow or closed, since the structure was relaxed without one, which can move the bonds that set it.", "The undoped values hang on the overlap, and the coefficient above all on the assumption that electrons and holes have the same relaxation time. At 900 K the two sets disagree even in its sign, so the bands alone don't settle it.", "The highest power factor is sought among the dopings of 10¹⁷ to 10²¹ per cm³ that give the coefficient the carriers' own sign, and leave the Fermi level within 0.5 eV of the overlap. At 300, 600 and 900 K it is still rising at one of those limits. At 300, 600 and 900 K its coefficient is under 100 μV/K in size, so the carriers' own conduction of heat would leave a poor thermoelectric."]}, "run_times": {"this_property": ["r²SCAN+SOC single point with band energies, 4 runs (6 atoms, 640 k-points): from 14 s (bands at 80 k-points) to 26 s (bands at 161 k-points) on 16 vCPUs (Intel Xeon), summing to 70 s.", "BoltzTraP2, band interpolation and Boltzmann transport (6 atoms, 6 bands, 740 irreducible k-points): 49 s on 4 vCPUs (AMD EPYC).", "BoltzTraP2, band interpolation and search for valleys (6 atoms, 6 bands, 740 irreducible k-points): 34 s on 4 vCPUs (AMD EPYC).", "Together these used 24 vCPU-minutes."]}}